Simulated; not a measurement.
{"formula": "Ca2SiO3Cl2", "space_group": "I4/m", "property": "spontaneous polarisation and its reversal", "method": {"name": "the symmetry of the structure as r²SCAN relaxed it, within 0.03 Å", "program": "dft", "known_error": "A shallow polar well can be lost in this method, as that of SbSI, a real ferroelectric, was in our tests."}, "notes": ["The remaining notes are on the crystal's structure and ground state.", "A measured crystal that otherwise matches it is reported with a distortion to a lower symmetry, which the calculated one lacks.", "The gap in r²SCAN is typically 20 to 30% too narrow, by our tests."], "values": {"spontaneous_polarisation_μC_per_cm2": 0}, "structure": {"cell": {"a": 10.701, "c": 9.355}, "sites": [["Ca", "16i", 0.0805, 0.2522, 0.2349], ["Si", "8h", 0.312, 0.3969, 0], ["O", "8h", 0.3274, 0.5502, 0], ["O", "16i", 0.1369, 0.7501, 0.3491], ["Cl", "4d", 0, 0.5, 0.25], ["Cl", "4e", 0, 0, 0.2126], ["Cl", "8h", 0.0803, 0.7423, 0]], "relaxed_in": "r²SCAN", "starting_structure": "a measured one from the Crystallography Open Database"}, "ground_state": {"method": "r²SCAN", "program": "dft", "energy_above_hull_meV_per_atom": 0, "magnetic_order": "none"}, "notes_on_the_results": {"notes": ["The polar starting structure relaxes into one that isn't polar, and so has nothing to reverse.", "The remaining notes are on the crystal's structure and ground state.", "The crystal's relaxation began in space group I4 with 32 atoms in the primitive cell, and ended within 0.03 Å of the higher symmetry of space group I4/m."]}}